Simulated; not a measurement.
{"formula": "Li6Ho(BO3)3", "space_group": "P2_1/c", "property": "point defect", "of": {"defect": "Si on B's site", "site": ["B", "4e", 0.0599, 0.6155, 0.6892]}, "method": {"name": "HSE06 supercell at one k-point, with the atoms held where r²SCAN left them after a search in PBEsol, and corrected for its size", "program": "VASP 6.6.1, with our DFT code for the band gap and the permittivities, and pydefect 0.10.1 for the correction"}, "notes": ["Charges from +1 to −1 were calculated, in a supercell of 228 atoms whose images lie 10.9 Å apart. There, at one mean-value k-point, away from Γ, VASP relaxed eleven defect structures with PBEsol, and then, with r²SCAN, the best at each charge that the defect held. A relaxation stops, often at its first step in the second functional, once it is predicted to gain under 4 meV more in the first or 8 meV in the second, and that gain is counted. One that runs out of steps may have up to 50 meV left. The size correction (after Kumagai and Oba) uses a static permittivity of 6.9 to 9.0 by axis. Of two sites it is on the one that is lowest at a charge of +1, by 0.08 eV in PBEsol. Its other charges were started only there, and on another site its levels may differ.", "Only the nearest neighbours are listed, so longer bonds may be left out.", "The remaining notes are on the crystal's structure and ground state.", "Ho is calculated as trivalent, with its 4f electrons held in the core, so their moment and levels are left out. Its PAW file is pslibrary's, regenerated with an added f projector that was set by agreement with VASP.", "The gap in r²SCAN is usually too narrow, but the 4f levels that are left out, above all Pr's and Tb's, can really lie inside a wide gap, and make the real one narrower still."], "caution": "Some of these results are doubtful; see the notes after them.", "structure": {"cell": {"a": 7.144, "b": 16.285, "c": 6.611, "beta": 105.28}, "sites": [["Li", "4e", 0.0459, 0.03, 0.1705], ["Li", "4e", 0.0609, 0.7049, 0.0457], ["Li", "4e", 0.1936, 0.5347, 0.0557], ["Li", "4e", 0.2154, 0.2058, 0.8657], ["Li", "4e", 0.3643, 0.0531, 0.9166], ["Li", "4e", 0.4291, 0.0037, 0.3236], ["Ho", "4e", 0.4194, 0.6903, 0.8475], ["B", "4e", 0.0599, 0.6155, 0.6892], ["B", "4e", 0.2147, 0.1213, 0.5001], ["B", "4e", 0.4145, 0.6354, 0.3381], ["O", "4e", 0.0363, 0.0884, 0.4141], ["O", "4e", 0.0782, 0.6987, 0.7292], ["O", "4e", 0.1076, 0.0788, 0.9241], ["O", "4e", 0.2237, 0.5685, 0.7711], ["O", "4e", 0.2409, 0.2032, 0.5581], ["O", "4e", 0.3526, 0.6854, 0.1648], ["O", "4e", 0.3818, 0.0744, 0.5401], ["O", "4e", 0.4104, 0.5525, 0.3238], ["O", "4e", 0.491, 0.674, 0.5289]], "relaxed_in": "r²SCAN", "starting_structure": "a measured one from the Crystallography Open Database"}, "values": {"host_band_gap_eV": 6.59, "stable_charges": [1, -1], "transition_levels": [{"charges": "+1/-1", "above_valence_band_eV": 4.59, "below_conduction_band_eV": 2.0}]}, "ground_state": {"method": "r²SCAN", "program": "our DFT code", "energy_above_hull_meV_per_atom": 2, "magnetic_order_without_4f_moments": "none"}, "notes_on_the_results": {"notes": ["VASP then ran HSE06 on three of the defect's structures and on the perfect cell, with the atoms held. Those are the states that were stable in r²SCAN or might become so, and the hybrid hasn't tested any other charge. The valence-band top is the perfect cell's highest level, moved by r²SCAN's step from its k-point to the true top, and the gap of 6.6 eV is HSE06's by our DFT code. The 4f electrons of Ho are held in the core, so any band edge, level or trapping that they would bring is left out.", "As the Fermi level rises through the gap, the defect's charge goes from +1 to −1. (+1/−1) lies 4.59 eV above the valence-band top and 2.00 eV below the conduction-band bottom. It takes more than one electron at once (negative U), and there the charge 0 lies 0.25 eV higher.", "Counting from the valence-band top, the study from r²SCAN's energies, in the same gap, has (+1/−1) at 4.52 eV.", "At a charge of +1, it has 4 O at 1.59 to 1.74 Å, where B had 3 O at 1.38 Å, and lies 0.5 Å off the site. At a charge of −1, it has 3 O at 1.67 to 1.71 Å, where B had 3 O at 1.38 Å, and lies 0.8 Å off the site, and one Li atom has moved 0.8 Å towards the defect's site.", "It didn't settle on every site, so a lower one may have been missed.", "HSE06 often makes so wide a gap too narrow, by a few tenths of an eV or, in the widest, by over 2 eV, so levels may lie further from one edge or both than is given, and one just inside the true gap may be missed."], "on_the_method": {"known_error": "Twenty donors' levels were 0.13 eV from measured ones on average, but the eight deeper than 0.1 eV were 0.3 off and the worst 1.2."}}, "run_times": {"this_property": ["Our DFT code, r²SCAN single point (76 atoms, 16 k-points): 13 s on 16 vCPUs (AMD EPYC).", "Our DFT code, HSE06 single point (76 atoms, 10 k-points): 3.0 min on 32 vCPUs (AMD EPYC).", "Our DFT code, r²SCAN single point with band energies (76 atoms, 24 k-points, bands at 4 k-points): 19 s on 16 vCPUs (AMD EPYC).", "Our DFT code, r²SCAN DFPT Γ-point phonons, permittivity and Born charges with their ground state (76 atoms, 16 k-points): 1.8 h on 16 vCPUs (AMD EPYC).", "pydefect, finite-size charge corrections, 11 runs: 3 to 6 s each on 4 vCPUs, summing to 40 s.", "Its runs, timed or not, include those on the perfect crystal, and the semilocal search for the defect's structures."]}}